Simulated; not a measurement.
{"formula": "Zr3Pd2PtZn3", "space_group": "P-62m", "property": "orbital make-up of the electronic states", "method": {"name": "r²SCAN, with Löwdin's projections of the states", "program": "our DFT code", "known_error": "In our tests on 61 crystals, our DFT code and VASP agreed within 0.05 eV on a centre and 1 point on a share nine times in ten, but another choice of orbitals often changes a share by 10 to 60% of itself, and typically moves a centre by 0.1 eV, or by 0.3 for an early metal's d and 0.7 for a metal's p."}, "notes": ["Our DFT code projects the states on free atoms' orbitals, made orthogonal by Löwdin's method, and our own script averages over energy, so counts and shares are approximate.", "A shell's centre is the mean energy of the middle 80% of its filled states, over all its element's atoms, and its marks are the means around their 10% and 90% points. Its count includes its share of the bonds, so a formally empty shell has one too.", "In our tests against measurement (in arXiv:1505.05245 and arXiv:2007.11150), r²SCAN put the d states of Zn and Cd 1.6 to 3.2 eV too high.", "Energies are from the Fermi level, and states are counted down to −12 eV, or −17 for Zr 4d and Zn 3d. A shell may have gaps between its marks, so its centre is a mean and needn't be a level. Weight in a distant band can pull a mark far out, and the centre too.", "Densities of states are of both spins, and are converged to about 5%, except beside narrow peaks and in dips. Those at the Fermi level are averaged over about 0.1 eV, so beside a steep edge they take in its tail.", "The rest of the states lies in shells that aren't named, such as most elements' outer s, or in no orbital, as between the atoms. Most metals' empty p shells aren't projected on, so their neighbours' counts and shares take in part of that weight.", "These states are calculated without spin–orbit coupling, which would split Pt 5d."], "values": {"filled_shells": {"Zr 4d": {"electrons_per_atom": 3.2, "centre_eV": -2.27, "lower_mark_eV": -5.4, "upper_mark_eV": -0.3}, "Pd 4d": {"electrons_per_atom": 9.2, "centre_eV": -4.0, "lower_mark_eV": -5.0, "upper_mark_eV": -2.9}, "Pt 5d": {"electrons_per_atom": 9.1, "centre_eV": -3.69, "lower_mark_eV": -5.7, "upper_mark_eV": -2.3}, "Zn 3d": {"electrons_per_atom": 9.9, "centre_eV": -7.25, "lower_mark_eV": -7.4, "upper_mark_eV": -6.7}}, "states_at_the_fermi_level_per_eV_per_atom": 0.57, "mean_states_per_eV_per_atom_in_ranges_from_the_fermi_level": {"−1.5 to 0 eV": 0.55, "−0.3 to 0 eV": 0.72, "0 to 0.3 eV": 0.63, "0 to 1.5 eV": 0.56}, "shares_at_the_fermi_level_percent": {"Zr 4d": 59, "Pd 4d": 5, "Pt 5d": 3, "Zn 3d": 1, "the rest": 32}, "states_at_the_fermi_level_per_eV_per_atom_of_its_element": {"Zr 4d": 1.01, "Pd 4d": 0.14, "Pt 5d": 0.17, "Zn 3d": 0.01}}, "structure": {"cell": {"a": 7.155, "c": 3.514}, "sites": [["Zr", "3f", 0.3944, 0, 0], ["Pd", "2d", "1/3", "2/3", 0.5], ["Pt", "1a", 0, 0, 0], ["Zn", "3g", 0.7314, 0, 0.5]], "relaxed_in": "r²SCAN", "starting_structure": "a calculated one from the Open Quantum Materials Database"}, "ground_state": {"method": "r²SCAN", "program": "our DFT code", "energy_above_hull_meV_per_atom": 35, "magnetic_order": "none"}, "notes_on_the_results": {"notes": ["Within 1.5 eV of the Fermi level the density of states, per eV and atom and averaged over about 0.1 eV, is highest (0.97) at the upper end of that range. Within 1.5 eV of the Fermi level it is lowest (0.32) at +1.10 eV."]}, "run_times": {"this_property": ["Our DFT code, r²SCAN single point with density of states (9 atoms, 360 k-points, 2,299-point k-mesh for the density of states): 22 s on 16 vCPUs (AMD EPYC)."]}}